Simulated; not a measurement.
{"material": "amorphous Y₂Zn₂O₅ on GaN", "family": "amorphous insulators on GaN and silicon carbide", "design": {"channel": "GaN", "host": "Zn", "guest": "Y", "share": 0.5, "nitrogen": 0}, "what": "one cell of amorphous Y₂Zn₂O₅", "formula": "Y26Zn26O65", "method": "Quenched from the melt with the learned potential PET-MAD, which also gave the vibrations, and relaxed with its cell in r²SCAN (our DFT code). The gap with vibrations is from one snapshot, so its difference from the gap at rest is noisy. A gap is at Γ. It passes over one filled level for every 20 anions, and up to as many empty ones that are spread over fewer than ten atoms. The optical permittivity is from r²SCAN in VASP.", "check_against_measurements": {"summary": "Barriers for holes were compared with 18 photoemission values from three groups, mostly of simple oxides on GaN. A change of insulator within one group's values was 0.63 eV off, against 1.03 eV for predicting no change, but among the metal oxides alone it was hardly better than predicting no change. Barriers for electrons failed the same check (1.6 eV off, no better than no change), and oxynitrides, the interface's own dipole and the other properties are unchecked.", "properties": {"barrier for holes": {"bar": "missed, with an error in a change of 0.63 eV, where 0.5 was allowed and predicting no change gives 1.03", "least_change_taken_as_resolved": "0.65 eV"}}, "failed": {"barrier for electrons": "an error in a change of 1.63 eV, against a bar of 0.50 and 1.60 for predicting no change"}}, "known_limit": "Against 12 measured cases on GaN and SiC, ten of this method's conduction edges were within about 0.8 eV, as often high as low. MgO's was about 3 eV too low, and that of an oxide of Al and Ti 1.5 eV too high. So a change in the barrier for electrons between insulators was no better than predicting none.", "caveats": ["By our own rule, a cell is partly crystallised if its cations' strongest Bragg peak is over half a perfect crystal's. Glassy ones have 0.15 to 0.4 of it, and some lie between.", "The hybrid's gaps of these glasses can miss those of real films by about 2 eV either way. Silica's is 9.9 eV against a measured 8.9 (Afanas'ev and Stesmans, 2000), and MgO's barriers on GaN are 2.3 eV for holes and 0.1 for electrons, against a measured 1.2 and 2.8 (Supardan and colleagues, 2019)."], "quench_ps": 13.8, "partly_crystallised": false, "density_g_cm3": 5.136, "optical_permittivity_zz": 3.821, "gap_ev": {"r2scan": 2.767, "hse06": 3.883, "dielectric_dependent_pbe0": 4.726, "dielectric_dependent_pbe0_with_vibrations": 4.514}, "cations": {"Y": {"anions_around": 6.423, "median_bond_angstrom": 2.303}, "Zn": {"anions_around": 3.769, "median_bond_angstrom": 1.959}}, "largest_force_left_ev_angstrom": 0.025, "structure_from_learned_potential": {"lattice_angstrom": [[11.804, 0.0, 0.0], [0.0, 11.804, 0.0], [0.0, 0.0, 11.804]], "sites_fractional": [["O", 0.2998, 0.2168, 0.4465], ["Y", 0.1967, 0.8059, 0.6585], ["Zn", 0.6484, 0.7103, 0.6634], ["O", 0.6779, 0.4058, 0.4592], ["Y", 0.035, 0.7867, 0.9636], ["O", 0.6468, 0.3538, 0.1743], ["Zn", 0.0305, 0.1735, 0.6109], ["Zn", 0.4924, 0.4114, 0.1792], ["Zn", 0.2072, 0.0403, 0.8027], ["Zn", 0.4416, 0.1811, 0.7512], ["O", 0.6565, 0.8342, 0.7705], ["Y", 0.7889, 0.0033, 0.0401], ["O", 0.2537, 0.5623, 0.1935], ["Zn", 0.988, 0.6672, 0.4336], ["O", 0.8998, 0.0529, 0.5825], ["O", 0.102, 0.3726, 0.2997], ["Y", 0.0695, 0.5364, 0.1744], ["Y", 0.2974, 0.4954, 0.3663], ["O", 0.028, 0.7564, 0.5631], ["Zn", 0.0379, 0.4152, 0.461], ["O", 0.3661, 0.7456, 0.6153], ["O", 0.3416, 0.9175, 0.2902], ["O", 0.8396, 0.8617, 0.3928], ["O", 0.1794, 0.8418, 0.0851], ["O", 0.4761, 0.2421, 0.5942], ["Zn", 0.5589, 0.8112, 0.9736], ["O", 0.9163, 0.4241, 0.1525], ["O", 0.1143, 0.9847, 0.661], ["Zn", 0.4643, 0.958, 0.1988], ["O", 0.4482, 0.4179, 0.0184], ["O", 0.5354, 0.0537, 0.7997], ["Zn", 0.5339, 0.0586, 0.9641], ["O", 0.9968, 0.1977, 0.7759], ["O", 0.1205, 0.7085, 0.8029], ["O", 0.9515, 0.3099, 0.5539], ["O", 0.3051, 0.9046, 0.7948], ["Zn", 0.9044, 0.206, 0.9243], ["Y", 0.8083, 0.1948, 0.4956], ["Zn", 0.5605, 0.5249, 0.4189], ["O", 0.1492, 0.1718, 0.194], ["Zn", 0.6929, 0.9522, 0.3551], ["Zn", 0.5286, 0.1113, 0.5149], ["Y", 0.6028, 0.3746, 0.6356], ["Y", 0.9428, 0.6705, 0.7138], ["O", 0.557, 0.5665, 0.7051], ["Y", 0.9692, 0.2611, 0.2036], ["Y", 0.3235, 0.8067, 0.9636], ["Zn", 0.7027, 0.5502, 0.7968], ["O", 0.6882, 0.6234, 0.3743], ["O", 0.646, 0.1441, 0.0404], ["O", 0.0114, 0.4978, 0.7515], ["O", 0.9153, 0.5198, 0.4188], ["Y", 0.2584, 0.0571, 0.5434], ["O", 0.431, 0.475, 0.5133], ["O", 0.6434, 0.5135, 0.9412], ["Y", 0.8985, 0.3556, 0.7316], ["Y", 0.8388, 0.5239, 0.0044], ["O", 0.7712, 0.0201, 0.2225], ["O", 0.9373, 0.8933, 0.0834], ["O", 0.4716, 0.7163, 0.0911], ["O", 0.7654, 0.4652, 0.676], ["Y", 0.6294, 0.7001, 0.1999], ["Y", 0.4847, 0.8792, 0.7153], ["O", 0.191, 0.4413, 0.5088], ["Y", 0.0883, 0.0158, 0.1013], ["Y", 0.4616, 0.5582, 0.8801], ["O", 0.9375, 0.138, 0.0674], ["O", 0.0588, 0.6792, 0.2918], ["O", 0.2797, 0.1669, 0.7119], ["O", 0.9202, 0.8361, 0.8218], ["Zn", 0.39, 0.2009, 0.317], ["O", 0.7044, 0.833, 0.0305], ["Zn", 0.223, 0.3084, 0.145], ["O", 0.0186, 0.6054, 0.0077], ["Y", 0.1899, 0.8172, 0.2888], ["Y", 0.6655, 0.1759, 0.2346], ["O", 0.3257, 0.6872, 0.3657], ["Zn", 0.9004, 0.8932, 0.2432], ["Zn", 0.7268, 0.7603, 0.4614], ["O", 0.659, 0.1007, 0.4248], ["O", 0.7965, 0.6797, 0.593], ["Y", 0.0109, 0.9393, 0.4784], ["O", 0.5548, 0.2904, 0.812], ["Y", 0.7746, 0.4589, 0.2851], ["Y", 0.3088, 0.3454, 0.609], ["O", 0.8265, 0.261, 0.3161], ["Y", 0.9513, 0.0079, 0.7672], ["O", 0.4516, 0.9414, 0.0309], ["Y", 0.6247, 0.3315, 0.9766], ["O", 0.4929, 0.1183, 0.2392], ["O", 0.5741, 0.8556, 0.2972], ["O", 0.4325, 0.9884, 0.5551], ["O", 0.0917, 0.1206, 0.4681], ["Zn", 0.3079, 0.4908, 0.0581], ["O", 0.2946, 0.6183, 0.9509], ["O", 0.0924, 0.9951, 0.9119], ["Zn", 0.7683, 0.7953, 0.8775], ["O", 0.1646, 0.4074, 0.0306], ["O", 0.3517, 0.3457, 0.2453], ["O", 0.7663, 0.5935, 0.1542], ["O", 0.2068, 0.887, 0.4777], ["Zn", 0.3995, 0.5904, 0.6336], ["O", 0.051, 0.9481, 0.2884], ["O", 0.3228, 0.4824, 0.7467], ["Y", 0.426, 0.8298, 0.4388], ["O", 0.8194, 0.3466, 0.9152], ["O", 0.8232, 0.6402, 0.8579], ["Y", 0.1544, 0.5287, 0.8637], ["O", 0.4681, 0.7455, 0.8575], ["Zn", 0.6795, 0.1384, 0.7748], ["O", 0.5838, 0.7988, 0.5404], ["Zn", 0.1581, 0.2216, 0.3591], ["O", 0.8028, 0.0759, 0.8639], ["Zn", 0.3833, 0.6653, 0.2123], ["Zn", 0.7861, 0.5282, 0.5232], ["O", 0.4992, 0.5502, 0.2665], ["O", 0.7326, 0.2351, 0.657]]}, "structure_after_r2scan": {"lattice_angstrom": [[11.968, -0.179, -0.077], [-0.179, 11.624, -0.014], [-0.077, -0.014, 11.742]], "sites_fractional": [["O", 0.3031, 0.2191, 0.4479], ["Y", 0.1957, 0.8054, 0.6567], ["Zn", 0.6358, 0.709, 0.6389], ["O", 0.661, 0.4388, 0.4592], ["Y", 0.0181, 0.7821, 0.9594], ["O", 0.6355, 0.3644, 0.1816], ["Zn", 0.0313, 0.1805, 0.6094], ["Zn", 0.4857, 0.422, 0.1942], ["Zn", 0.201, 0.0485, 0.8068], ["Zn", 0.4466, 0.1928, 0.7615], ["O", 0.6535, 0.8466, 0.7272], ["Y", 0.7852, 0.0059, 0.0598], ["O", 0.2449, 0.5924, 0.2065], ["Zn", 0.9935, 0.6646, 0.4358], ["O", 0.9046, 0.0495, 0.5776], ["O", 0.0896, 0.372, 0.3014], ["Y", 0.061, 0.5251, 0.1714], ["Y", 0.2923, 0.4984, 0.3798], ["O", 0.0319, 0.7569, 0.5629], ["Zn", 0.0317, 0.4116, 0.4611], ["O", 0.3696, 0.7502, 0.6358], ["O", 0.3854, 0.8266, 0.267], ["O", 0.8533, 0.8566, 0.38], ["O", 0.1687, 0.8343, 0.0815], ["O", 0.4784, 0.2299, 0.5976], ["Zn", 0.5427, 0.8172, 0.9863], ["O", 0.9104, 0.403, 0.1441], ["O", 0.1168, 0.9831, 0.6589], ["Zn", 0.4842, 0.9462, 0.2038], ["O", 0.4436, 0.4258, 0.0323], ["O", 0.5385, 0.0656, 0.8145], ["Zn", 0.5282, 0.0555, 0.9795], ["O", 0.9956, 0.2001, 0.7752], ["O", 0.1369, 0.7208, 0.8187], ["O", 0.9425, 0.3103, 0.5573], ["O", 0.3019, 0.9192, 0.787], ["Zn", 0.902, 0.202, 0.9245], ["Y", 0.8045, 0.1873, 0.5017], ["Zn", 0.5675, 0.5703, 0.4185], ["O", 0.1367, 0.1654, 0.2042], ["Zn", 0.7413, 0.9664, 0.3328], ["Zn", 0.5364, 0.1048, 0.5139], ["Y", 0.5892, 0.3841, 0.6312], ["Y", 0.9309, 0.6674, 0.7061], ["O", 0.5552, 0.5747, 0.7158], ["Y", 0.9463, 0.2393, 0.2166], ["Y", 0.2954, 0.81, 0.9438], ["Zn", 0.6955, 0.559, 0.8014], ["O", 0.6949, 0.6354, 0.3203], ["O", 0.6415, 0.1467, 0.0515], ["O", 0.0001, 0.5019, 0.7664], ["O", 0.9138, 0.5206, 0.4238], ["Y", 0.2715, 0.065, 0.5545], ["O", 0.422, 0.4692, 0.536], ["O", 0.6532, 0.5151, 0.9523], ["Y", 0.8896, 0.3531, 0.7335], ["Y", 0.851, 0.5128, 0.9887], ["O", 0.8113, 0.0847, 0.2318], ["O", 0.9251, 0.8819, 0.0906], ["O", 0.5176, 0.6801, 0.0834], ["O", 0.7602, 0.4675, 0.6832], ["Y", 0.6841, 0.7209, 0.1535], ["Y", 0.4781, 0.8913, 0.7298], ["O", 0.1814, 0.4225, 0.5193], ["Y", 0.0818, 0.008, 0.1069], ["Y", 0.4641, 0.5635, 0.8989], ["O", 0.9454, 0.1317, 0.0603], ["O", 0.0331, 0.6838, 0.2798], ["O", 0.2831, 0.1729, 0.7236], ["O", 0.9219, 0.8323, 0.8022], ["Zn", 0.3837, 0.2057, 0.312], ["O", 0.7002, 0.8443, 0.9921], ["Zn", 0.2054, 0.3008, 0.1447], ["O", 0.0246, 0.5988, 0.0026], ["Y", 0.1976, 0.7851, 0.2774], ["Y", 0.6559, 0.1859, 0.2453], ["O", 0.2707, 0.6756, 0.4212], ["Zn", 0.9422, 0.8202, 0.2423], ["Zn", 0.7379, 0.7484, 0.4354], ["O", 0.6629, 0.0886, 0.4222], ["O", 0.7907, 0.6807, 0.5797], ["Y", 0.0263, 0.943, 0.4729], ["O", 0.5284, 0.331, 0.8138], ["Y", 0.7768, 0.468, 0.2779], ["Y", 0.3051, 0.3496, 0.6236], ["O", 0.8098, 0.2847, 0.3356], ["Y", 0.9555, 0.0082, 0.7631], ["O", 0.4351, 0.9369, 0.0362], ["Y", 0.6132, 0.3358, 0.9796], ["O", 0.4845, 0.1062, 0.2563], ["O", 0.6459, 0.9037, 0.211], ["O", 0.4406, 0.9769, 0.5557], ["O", 0.1001, 0.1246, 0.4751], ["Zn", 0.3052, 0.5001, 0.0805], ["O", 0.2993, 0.6218, 0.9651], ["O", 0.0907, 0.9867, 0.9119], ["Zn", 0.7598, 0.8123, 0.8436], ["O", 0.1643, 0.4143, 0.0392], ["O", 0.3366, 0.345, 0.24], ["O", 0.8194, 0.6063, 0.1399], ["O", 0.225, 0.898, 0.4748], ["Zn", 0.3954, 0.5906, 0.6484], ["O", 0.0706, 0.9277, 0.2873], ["O", 0.3103, 0.4905, 0.7601], ["Y", 0.4029, 0.8078, 0.4582], ["O", 0.809, 0.3341, 0.9095], ["O", 0.821, 0.6509, 0.8581], ["Y", 0.1569, 0.5326, 0.8709], ["O", 0.458, 0.7567, 0.8617], ["Zn", 0.6904, 0.1185, 0.7739], ["O", 0.5711, 0.7309, 0.4869], ["Zn", 0.1607, 0.2313, 0.3653], ["O", 0.806, 0.0601, 0.8691], ["Zn", 0.4116, 0.6731, 0.2038], ["Zn", 0.789, 0.518, 0.5287], ["O", 0.4586, 0.5467, 0.2994], ["O", 0.7229, 0.2302, 0.6598]]}, "run_times": ["r²SCAN and HSE06 on the channel's crystal in our DFT code (4 atoms): 11 s on 16 vCPUs (Intel Xeon).", "melt, quench and vibrations of the glass with PET-MAD, 6 runs (117 atoms): 1,657 to 2,624 s each on 4 vCPUs (AMD EPYC).", "r²SCAN relaxation of the glass in our DFT code, 6 runs (117 atoms): 136 to 1,255 s each on 16 vCPUs (AMD EPYC, Intel Xeon).", "levels of the glass in our DFT code, once with HSE06 and twice with dielectric-dependent PBE0, 6 runs (117 atoms): 314 to 1,320 s each on 16 vCPUs (AMD EPYC, Intel Xeon).", "melt and quench of the insulator on the channel with PET-MAD, 10 runs (294 atoms): 1,247 to 6,400 s each on 16 vCPUs (AMD EPYC, Intel Xeon).", "r²SCAN relaxation of the stack in our DFT code, 10 runs (384 atoms): 388 to 863 s each on 16 vCPUs (Intel Xeon)."]}